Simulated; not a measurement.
{"material": "Sn(100) on NbB(111) (CrB structure)", "family": "metal films on borides", "design": {"metal": "Sn(100)", "substrate": "NbB(111)"}, "interface": "Sn(100) on NbB(111) (CrB structure)", "metal_structure": "β-tin", "model": "A clean film on a clean face, at 0 K. It is strained to a common cell with at least six of its atoms to a layer, and never to a smaller one or a multiple of that, even where the two lattices match, so it usually meets the face at many different sites. The work of adhesion is the work to part them, or twice the metal's surface energy if that is less. The contact angle follows from it by the Young–Dupré equation.", "method": "r²SCAN+rVV10 with PAW at 450 eV, in the DFT code. The learned potential PET-MAD searched for the face's reconstruction and the film's placing, and DFT relaxed the lowest that it found, with the ceramic's lower half held and the film's outer layers rigid. There is no dipole correction. Each material's crystal and surface energy, and an insulator's band edges, were calculated once beforehand, and aren't among this design's timed runs.", "check_against_measurements": {"summary": "The work of adhesion was compared with published wetting, mostly read at second hand (Samsonov 1973, Passerone 2006 and 2007, and others). Nearly all is of liquid drops, whose works were divided by 0.78, the median ratio of the liquids' measured tensions to the calculated surface energies. On 18 pairs, changes were 1.21 J/m² off, against 1.36 for predicting none. All 18 were calculated to wet fully, though 13 were measured at over 90°, perhaps on oxidised faces. Each value is then twice the metal's surface energy, whatever the substrate. With one disputed pair, Cu on TiB₂, the method is no better than predicting no change. The height is unchecked. Those pairs are all on TiB₂, ZrB₂ and HfB₂, so the other borides are unchecked, as are films of Sb, Bi and compounds.", "properties": {"work of adhesion": {"bar": "missed, with an error in a change of 1.21 J/m² where at most 0.45 was allowed, and 55% of signs right where 80% were needed", "least_change_taken_as_resolved": "1.3 J/m²"}}}, "work_of_adhesion_J_per_m2": 1.19, "work_to_part_J_per_m2": 2.38, "work_to_part_before_sides_relax_J_per_m2": 2.61, "work_to_part_by_PET_MAD_J_per_m2": 2.14, "given_back_as_sides_relax_J_per_m2": {"film": 0.13, "ceramic": 0.1}, "contact_angle_degrees": 0, "metal_surface_energy_J_per_m2": 0.59, "ceramic_surface_energy_mean_of_both_faces_J_per_m2": 3.44, "first_layer_above_highest_ceramic_atom_angstrom": 2.23, "first_layer_to_nearest_ceramic_atom": {"Sn–B": {"least_angstrom": 2.33, "mean_angstrom": 2.78, "film_atoms": 14, "film_atoms_near_the_least": 6, "near_means_within_angstrom": 0.35}, "Sn–Nb": {"least_angstrom": 2.88, "mean_angstrom": 2.96, "film_atoms": 14, "film_atoms_near_the_least": 14, "near_means_within_angstrom": 0.35}}, "in_the_top_angstrom_of_a_cell_of_the_bare_face": "2 B and 2 Nb", "area_angstrom2": 123.6, "film_principal_strains": [-0.0036, -0.0427], "angle_as_laid_between_film_shortest_in_plane_bond_and_face_shortest_repeat_degrees": 37.5, "k_mesh": [5, 1, 1], "crystals": ["NbB is indexed in Cmcm, with a = 3.293 Å, b = 8.729 Å, c = 3.163 Å, as DFT relaxed it. It started from the Crystallography Open Database's entry 1511254, which PET-MAD relaxed first."], "structure_relaxed_by_PET_MAD": {"cell_angstrom": [[-3.503, 4.416, 0.0], [-17.482, -13.247, 0.0], [0.0, 0.0, 29.518]], "elements": ["B", "B", "B", "B", "B", "B", "Nb", "Nb", "Nb", "Nb", "Nb", "Nb", "Nb", "Nb", "Nb", "Nb", "Nb", "Nb", "B", "B", "B", "B", "B", "B", "B", "B", "B", "B", "B", "B", "Nb", "Nb", "Nb", "Nb", "Nb", "Nb", "Nb", "Nb", "Nb", "Nb", "Nb", "Nb", "B", "B", "B", "B", "B", "B", "B", "B", "B", "B", "B", "B", "Nb", "Nb", "Nb", "Nb", "Nb", "Nb", "Nb", "Nb", "Nb", "Nb", "Nb", "Nb", "B", "B", "B", "B", "B", "B", "B", "B", "B", "B", "B", "B", "Nb", "Nb", "Nb", "Nb", "Nb", "Nb", "Nb", "Nb", "Nb", "Nb", "Nb", "Nb", "B", "B", "B", "B", "B", "B", "Sn", "Sn", "Sn", "Sn", "Sn", "Sn", "Sn", "Sn", "Sn", "Sn", "Sn", "Sn", "Sn", "Sn", "Sn", "Sn", "Sn", "Sn", "Sn", "Sn", "Sn", "Sn", "Sn", "Sn", "Sn", "Sn", "Sn", "Sn", "Sn", "Sn", "Sn", "Sn", "Sn", "Sn", "Sn", "Sn", "Sn", "Sn", "Sn", "Sn", "Sn", "Sn", "Sn", "Sn", "Sn", "Sn", "Sn", "Sn", "Sn", "Sn", "Sn", "Sn", "Sn", "Sn", "Sn", "Sn"], "positions_angstrom": [[-15.082, -4.894, 5.5], [-16.245, -9.309, 5.5], [-9.255, -0.478, 5.5], [-10.417, -4.894, 5.5], [-3.428, 3.938, 5.5], [-4.59, -0.478, 5.5], [-11.647, -6.939, 5.596], [-16.312, -6.939, 5.596], [-5.82, -2.523, 5.596], [-10.485, -2.523, 5.596], [-17.474, -11.354, 5.596], [-4.657, 1.892, 5.596], [-13.951, -8.679, 6.088], [-18.616, -8.679, 6.088], [-8.124, -4.263, 6.088], [-12.788, -4.263, 6.088], [-2.296, 0.152, 6.088], [-6.961, 0.152, 6.088], [-14.093, -6.29, 6.096], [-15.255, -10.705, 6.096], [-8.265, -1.874, 6.096], [-9.428, -6.29, 6.096], [-2.438, 2.542, 6.096], [-3.6, -1.874, 6.096], [-15.062, -7.179, 7.583], [-16.225, -11.595, 7.583], [-9.235, -2.763, 7.583], [-10.397, -7.179, 7.583], [-3.408, 1.652, 7.583], [-4.57, -2.763, 7.583], [-15.182, -4.783, 7.799], [-16.344, -9.198, 7.799], [-9.355, -0.367, 7.799], [-10.517, -4.783, 7.799], [-3.527, 4.048, 7.799], [-4.69, -0.367, 7.799], [-12.807, -6.543, 8.24], [-17.472, -6.543, 8.24], [-6.98, -2.128, 8.24], [-11.645, -2.128, 8.24], [-18.634, -10.959, 8.24], [-5.818, 2.288, 8.24], [-14.098, -8.564, 8.431], [-18.763, -8.564, 8.431], [-8.271, -4.148, 8.431], [-12.936, -4.148, 8.431], [-2.444, 0.267, 8.431], [-7.109, 0.267, 8.431], [-13.88, -5.052, 9.844], [-15.042, -9.465, 9.839], [-8.052, -0.633, 9.838], [-9.217, -5.048, 9.839], [-19.71, -9.464, 9.839], [-3.388, -0.636, 9.842], [-15.169, -7.071, 10.036], [-16.343, -11.485, 10.033], [-9.353, -2.653, 10.032], [-10.507, -7.071, 10.033], [-3.518, 1.76, 10.033], [-4.677, -2.655, 10.035], [-12.778, -8.835, 10.442], [-17.451, -8.839, 10.432], [-6.958, -4.422, 10.429], [-11.623, -4.426, 10.439], [-1.131, -0.011, 10.439], [-5.788, -0.004, 10.441], [-12.912, -6.439, 10.659], [-17.592, -6.431, 10.649], [-7.099, -2.015, 10.649], [-11.765, -2.018, 10.663], [-18.756, -10.85, 10.664], [-5.922, 2.392, 10.658], [-13.832, -7.355, 12.046], [-18.525, -7.328, 12.042], [-8.032, -2.911, 12.04], [-12.694, -2.924, 12.04], [-2.205, 1.491, 12.038], [-6.844, 1.476, 12.044], [-14.012, -4.971, 12.261], [-15.167, -9.366, 12.256], [-8.176, -0.535, 12.256], [-9.36, -4.935, 12.25], [-19.853, -9.351, 12.25], [-3.52, -0.557, 12.257], [-11.628, -6.697, 12.703], [-16.321, -6.718, 12.659], [-5.828, -2.3, 12.661], [-10.505, -2.27, 12.703], [-17.499, -11.104, 12.71], [-4.64, 2.132, 12.706], [-12.862, -8.718, 12.726], [-17.561, -8.691, 12.676], [-7.067, -4.275, 12.673], [-11.724, -4.28, 12.697], [-1.235, 0.135, 12.696], [-5.873, 0.113, 12.725], [-17.472, -5.709, 15.11], [-19.782, -7.714, 15.137], [-22.432, -9.298, 15.025], [-24.674, -11.449, 14.631], [-27.339, -13.317, 14.904], [-30.031, -15.172, 14.91], [-32.414, -17.227, 15.086], [-16.838, -8.904, 14.906], [-19.557, -10.745, 14.912], [-21.924, -12.829, 15.079], [-24.473, -14.545, 15.109], [-26.78, -16.553, 15.133], [-29.427, -18.147, 15.032], [-31.675, -20.274, 14.635], [-14.597, -7.037, 18.044], [-17.095, -8.934, 18.12], [-19.603, -10.809, 17.998], [-22.096, -12.72, 18.106], [-24.59, -14.612, 18.101], [-27.133, -16.49, 18.072], [-29.619, -18.389, 18.136], [-17.293, -5.57, 18.095], [-19.811, -7.463, 18.075], [-22.308, -9.351, 18.139], [-24.789, -11.258, 18.04], [-27.277, -13.134, 18.089], [-29.806, -15.008, 17.999], [-32.295, -16.901, 18.103], [-17.756, -5.908, 21.084], [-20.253, -7.8, 21.084], [-22.751, -9.693, 21.084], [-25.248, -11.585, 21.084], [-27.746, -13.478, 21.084], [-30.243, -15.37, 21.084], [-32.74, -17.262, 21.084], [-16.629, -8.589, 21.084], [-19.126, -10.481, 21.084], [-21.624, -12.374, 21.084], [-24.121, -14.266, 21.084], [-26.619, -16.158, 21.084], [-29.116, -18.051, 21.084], [-31.613, -19.943, 21.084], [-14.756, -7.17, 24.018], [-17.253, -9.062, 24.018], [-19.751, -10.954, 24.018], [-22.248, -12.847, 24.018], [-24.746, -14.739, 24.018], [-27.243, -16.632, 24.018], [-29.74, -18.524, 24.018], [-17.132, -5.435, 24.018], [-19.629, -7.327, 24.018], [-22.126, -9.22, 24.018], [-24.624, -11.112, 24.018], [-27.121, -13.004, 24.018], [-29.619, -14.897, 24.018], [-32.116, -16.789, 24.018]]}, "structure_relaxed_by_DFT": {"cell_angstrom": [[-3.503, 4.416, 0.0], [-17.482, -13.247, 0.0], [0.0, 0.0, 29.518]], "elements": ["B", "B", "B", "B", "B", "B", "Nb", "Nb", "Nb", "Nb", "Nb", "Nb", "Nb", "Nb", "Nb", "Nb", "Nb", "Nb", "B", "B", "B", "B", "B", "B", "B", "B", "B", "B", "B", "B", "Nb", "Nb", "Nb", "Nb", "Nb", "Nb", "Nb", "Nb", "Nb", "Nb", "Nb", "Nb", "B", "B", "B", "B", "B", "B", "B", "B", "B", "B", "B", "B", "Nb", "Nb", "Nb", "Nb", "Nb", "Nb", "Nb", "Nb", "Nb", "Nb", "Nb", "Nb", "B", "B", "B", "B", "B", "B", "B", "B", "B", "B", "B", "B", "Nb", "Nb", "Nb", "Nb", "Nb", "Nb", "Nb", "Nb", "Nb", "Nb", "Nb", "Nb", "B", "B", "B", "B", "B", "B", "Sn", "Sn", "Sn", "Sn", "Sn", "Sn", "Sn", "Sn", "Sn", "Sn", "Sn", "Sn", "Sn", "Sn", "Sn", "Sn", "Sn", "Sn", "Sn", "Sn", "Sn", "Sn", "Sn", "Sn", "Sn", "Sn", "Sn", "Sn", "Sn", "Sn", "Sn", "Sn", "Sn", "Sn", "Sn", "Sn", "Sn", "Sn", "Sn", "Sn", "Sn", "Sn", "Sn", "Sn", "Sn", "Sn", "Sn", "Sn", "Sn", "Sn", "Sn", "Sn", "Sn", "Sn", "Sn", "Sn"], "positions_angstrom": [[-15.082, -4.894, 5.5], [-16.245, -9.309, 5.5], [-9.255, -0.478, 5.5], [-10.417, -4.894, 5.5], [-3.428, 3.938, 5.5], [-4.59, -0.478, 5.5], [-11.647, -6.939, 5.596], [-16.312, -6.939, 5.596], [-5.82, -2.523, 5.596], [-10.485, -2.523, 5.596], [-17.474, -11.354, 5.596], [-4.657, 1.892, 5.596], [-13.951, -8.679, 6.088], [-18.616, -8.679, 6.088], [-8.124, -4.263, 6.088], [-12.788, -4.263, 6.088], [-2.296, 0.152, 6.088], [-6.961, 0.152, 6.088], [-14.093, -6.29, 6.096], [-15.255, -10.705, 6.096], [-8.265, -1.874, 6.096], [-9.428, -6.29, 6.096], [-2.438, 2.542, 6.096], [-3.6, -1.874, 6.096], [-15.062, -7.179, 7.583], [-16.225, -11.595, 7.583], [-9.235, -2.763, 7.583], [-10.397, -7.179, 7.583], [-3.408, 1.652, 7.583], [-4.57, -2.763, 7.583], [-15.182, -4.783, 7.799], [-16.344, -9.198, 7.799], [-9.355, -0.367, 7.799], [-10.517, -4.783, 7.799], [-3.527, 4.048, 7.799], [-4.69, -0.367, 7.799], [-12.807, -6.543, 8.24], [-17.472, -6.543, 8.24], [-6.98, -2.128, 8.24], [-11.645, -2.128, 8.24], [-18.634, -10.959, 8.24], [-5.818, 2.288, 8.24], [-14.098, -8.564, 8.431], [-18.763, -8.564, 8.431], [-8.271, -4.148, 8.431], [-12.936, -4.148, 8.431], [-2.444, 0.267, 8.431], [-7.109, 0.267, 8.431], [-13.882, -5.043, 9.835], [-15.043, -9.457, 9.831], [-8.053, -0.626, 9.831], [-9.221, -5.041, 9.835], [-19.713, -9.457, 9.834], [-3.389, -0.628, 9.833], [-15.172, -7.066, 10.024], [-16.346, -11.476, 10.021], [-9.356, -2.645, 10.021], [-10.514, -7.066, 10.018], [-3.524, 1.764, 10.017], [-4.679, -2.651, 10.023], [-12.785, -8.822, 10.428], [-17.461, -8.825, 10.423], [-6.968, -4.408, 10.422], [-11.632, -4.406, 10.428], [-1.139, 0.008, 10.428], [-5.794, 0.009, 10.428], [-12.92, -6.423, 10.645], [-17.598, -6.416, 10.64], [-7.105, -2.0, 10.64], [-11.774, -2.0, 10.652], [-18.763, -10.832, 10.652], [-5.928, 2.408, 10.643], [-13.845, -7.334, 12.045], [-18.536, -7.31, 12.043], [-8.041, -2.894, 12.041], [-12.711, -2.905, 12.038], [-2.221, 1.509, 12.034], [-6.854, 1.495, 12.037], [-14.012, -4.947, 12.247], [-15.161, -9.354, 12.238], [-8.169, -0.523, 12.24], [-9.358, -4.915, 12.248], [-19.85, -9.333, 12.247], [-3.518, -0.536, 12.242], [-11.638, -6.672, 12.663], [-16.32, -6.695, 12.632], [-5.825, -2.279, 12.636], [-10.504, -2.247, 12.671], [-17.5, -11.081, 12.677], [-4.646, 2.156, 12.662], [-12.863, -8.696, 12.704], [-17.558, -8.675, 12.663], [-7.063, -4.259, 12.66], [-11.724, -4.261, 12.682], [-1.233, 0.153, 12.681], [-5.87, 0.134, 12.702], [-17.516, -5.733, 15.075], [-19.801, -7.719, 15.09], [-22.465, -9.294, 14.968], [-24.711, -11.43, 14.641], [-27.349, -13.321, 14.874], [-30.05, -15.155, 14.872], [-32.48, -17.197, 15.032], [-16.836, -8.909, 14.871], [-19.579, -10.724, 14.871], [-21.974, -12.801, 15.02], [-24.508, -14.569, 15.072], [-26.786, -16.551, 15.094], [-29.441, -18.123, 14.979], [-31.718, -20.229, 14.664], [-14.606, -7.054, 17.912], [-17.098, -8.938, 18.005], [-19.612, -10.832, 17.923], [-22.116, -12.735, 18.032], [-24.598, -14.652, 18.034], [-27.182, -16.504, 18.018], [-29.661, -18.417, 18.052], [-17.254, -5.555, 18.03], [-19.789, -7.442, 18.02], [-22.291, -9.352, 18.06], [-24.762, -11.244, 17.893], [-27.219, -13.123, 17.996], [-29.774, -14.967, 17.938], [-32.265, -16.86, 18.027], [-17.761, -5.907, 20.994], [-20.258, -7.8, 20.994], [-22.755, -9.692, 20.994], [-25.253, -11.584, 20.994], [-27.75, -13.477, 20.994], [-30.248, -15.369, 20.994], [-32.745, -17.262, 20.994], [-16.634, -8.588, 20.994], [-19.131, -10.481, 20.994], [-21.628, -12.373, 20.994], [-24.126, -14.265, 20.994], [-26.623, -16.158, 20.994], [-29.121, -18.05, 20.994], [-31.618, -19.943, 20.994], [-14.761, -7.169, 23.928], [-17.258, -9.061, 23.928], [-19.755, -10.954, 23.928], [-22.253, -12.846, 23.928], [-24.75, -14.738, 23.928], [-27.248, -16.631, 23.928], [-29.745, -18.523, 23.928], [-17.136, -5.434, 23.928], [-19.634, -7.326, 23.928], [-22.131, -9.219, 23.928], [-24.628, -11.111, 23.928], [-27.126, -13.004, 23.928], [-29.623, -14.896, 23.928], [-32.121, -16.789, 23.928]]}, "work_of_adhesion_is_capped": "The calculated work to part is larger than the metal's own work of cohesion, so the work of adhesion is the latter. The work to part is the interface's, and a margin of under about 0.1 J/m² doesn't settle which would break first.", "run_times": ["search of a film's placings with PET-MAD (152 atoms): 76 s on 16 vCPUs (AMD EPYC).", "r²SCAN+rVV10 relaxation of a slab, 5 runs (56 to 152 atoms): 75 to 798 s each on 16 vCPUs (Intel Xeon)."]}